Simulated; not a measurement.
{"formula": "NaSb3F10", "space_group": "P6_3", "property": "orbital make-up of the electronic states", "method": {"name": "r²SCAN, with Löwdin's projections of the states", "program": "our DFT code", "known_error": "In our tests on 61 crystals, our DFT code and VASP agreed within 0.05 eV on a centre and 1 point on a share nine times in ten, but another choice of orbitals often changes a share by 10 to 60% of itself, and typically moves a centre by 0.1 eV, or by 0.3 for an early metal's d and 0.7 for a metal's p."}, "notes": ["Our DFT code projects the states on free atoms' orbitals, made orthogonal by Löwdin's method, and our own script averages over energy, so counts and shares are approximate.", "A shell's centre is the mean energy of the middle 80% of its filled states, over all its element's atoms, and its marks are the means around their 10% and 90% points. Its count includes its share of the bonds, so a formally empty shell has one too.", "What a shell has below the lowest energy that is counted, as in the 2s bands of N, O and F, is left out, so its count can be short.", "Energies are from the valence-band top, and states are counted down to −12 eV, or −17 for Sb 5s. A shell may have gaps between its marks, so its centre is a mean and needn't be a level. Weight in a distant band can pull a mark far out, and the centre too.", "The shares of the highest filled and the lowest empty state are means over any states that are degenerate with them. Those within 0.3 eV can differ, since a flatter band nearby can outweigh that state.", "The rest of the states lies in shells that aren't named, such as most elements' outer s, or in no orbital, as between the atoms. Most metals' empty p shells aren't projected on, so their neighbours' counts and shares take in part of that weight.", "These states are calculated without spin–orbit coupling, which would split Sb 5p.", "The remaining notes are on the crystal's structure and ground state.", "The gap of a halide in r²SCAN is typically 25 to 35% too narrow, by our tests."], "values": {"filled_shells": {"Sb 5s": {"electrons_per_atom": 1.7, "centre_eV": -4.73, "lower_mark_eV": -8.1, "upper_mark_eV": -0.2}, "Sb 5p": {"electrons_per_atom": 1.2, "centre_eV": -3.39, "lower_mark_eV": -5.0, "upper_mark_eV": -0.2}, "F 2p": {"electrons_per_atom": 5.6, "centre_eV": -3.09, "lower_mark_eV": -5.3, "upper_mark_eV": -1.8}}, "shares_within_0.3_eV_of_the_valence_band_top_percent": {"F 2p": 48, "Sb 5s": 34, "Sb 5p": 16, "the rest": 1}, "shares_within_0.3_eV_of_the_conduction_band_bottom_percent": {"Sb 5p": 74, "F 2p": 12, "Sb 5s": 1, "the rest": 14}, "shares_of_the_highest_filled_state_percent": {"F 2p": 48, "Sb 5s": 35, "Sb 5p": 16, "the rest": 1}, "shares_of_the_lowest_empty_state_percent": {"Sb 5p": 71, "F 2p": 14, "the rest": 15}}, "structure": {"cell": {"a": 8.226, "c": 7.634}, "sites": [["Na", "2b", "1/3", "2/3", 0], ["Sb", "6c", 0.1193, 0.3398, 0.4137], ["F", "2b", "1/3", "2/3", 0.4231], ["F", "6c", 0.0367, 0.5426, 0.8816], ["F", "6c", 0.1107, 0.8861, 0.8241], ["F", "6c", 0.1922, 0.3951, 0.1691]], "relaxed_in": "r²SCAN", "starting_structure": "a measured one from the Crystallography Open Database"}, "ground_state": {"method": "r²SCAN", "program": "our DFT code", "energy_above_hull_meV_per_atom": 0, "magnetic_order": "none"}, "run_times": {"this_property": ["Our DFT code, r²SCAN single point with density of states (28 atoms, 4×4×4 k-mesh, 8×8×8 k-mesh for the density of states): 72 s on 16 vCPUs (AMD EPYC)."]}}